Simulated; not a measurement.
{"formula": "GeS2", "space_group": "Fdd2", "property": "point defect", "of": {"defect": "S on Ge's site", "site": ["Ge", "16b", 0.1243, 0.1124, 0.2664]}, "method": {"name": "DD-RSH-CAM supercell at one k-point, with the atoms held where r²SCAN+rVV10 left them after a search in PBEsol, and corrected for its size", "program": "VASP 6.6.1, with our DFT code for the band gap and the permittivities, and pydefect 0.10.1 for the correction"}, "notes": ["Charges from +2 to −2 were calculated, in a supercell of 54 atoms whose images lie 11.8 Å apart. There, at one mean-value k-point, away from Γ, VASP relaxed 21 defect structures with PBEsol, and then, with r²SCAN+rVV10, the best at each charge that the defect held. A relaxation stops, often at its first step in the second functional, once it is predicted to gain under 4 meV more in the first or 8 meV in the second, and that gain is counted. One that runs out of steps may have up to 50 meV left. The size correction (after Kumagai and Oba) uses a static permittivity of 5.3 to 8.5 by axis. Of two sites it is on the one that is lowest at a charge of +2, by 1.32 eV in PBEsol. Its other charges were started only there, and on another site its levels may differ.", "Only the nearest neighbours are listed, so longer bonds may be left out.", "The remaining notes are on the crystal's structure and ground state.", "The gap in r²SCAN+rVV10 is typically 20 to 30% too narrow, by our tests."], "caution": "Some of these results are doubtful; see the notes after them.", "structure": {"cell": {"a": 11.762, "b": 22.524, "c": 6.885}, "sites": [["Ge", "8a", 0, 0, 0], ["Ge", "16b", 0.1243, 0.1124, 0.2664], ["S", "16b", 0.0497, 0.4258, 0.3032], ["S", "16b", 0.0595, 0.3716, 0.8175], ["S", "16b", 0.0908, 0.2712, 0.4115]], "relaxed_in": "r²SCAN+rVV10", "starting_structure": "a calculated one from the Materials Project"}, "values": {"host_band_gap_eV": 4.38, "stable_charges": [2, 0, -1, -2], "transition_levels": [{"charges": "+2/0", "above_valence_band_eV": 1.79, "below_conduction_band_eV": 2.59}, {"charges": "0/-1", "above_valence_band_eV": 2.84, "below_conduction_band_eV": 1.54}, {"charges": "-1/-2", "above_valence_band_eV": 3.04, "below_conduction_band_eV": 1.34}]}, "ground_state": {"method": "r²SCAN+rVV10", "program": "our DFT code", "energy_above_hull_meV_per_atom": 6, "magnetic_order": "none"}, "notes_on_the_results": {"notes": ["VASP then ran DD-RSH-CAM on five of the defect's structures and on the perfect cell, with the atoms held. Those are the states that were stable in r²SCAN or might become so, and the hybrid hasn't tested any other charge. The valence-band top is the perfect cell's highest level, moved by r²SCAN's step from its k-point to the true top, and the gap of 4.4 eV is DD-RSH-CAM's by our DFT code. DD-RSH-CAM's share of exact exchange falls from 100% at short range to 21% at long range, which is the inverse of the crystal's electronic permittivity, and is half way between at 0.4 Å.", "As the Fermi level rises through the gap, the defect's charge goes from +2 to 0, then −1, then −2. (+2/0) lies 1.79 eV above the valence-band top and 2.59 eV below the conduction-band bottom. It takes more than one electron at once (negative U), and there the charge +1 lies 0.15 eV higher. (0/−1) lies 2.84 eV above the valence-band top and 1.54 eV below the conduction-band bottom. (−1/−2) lies 3.04 eV above the valence-band top and 1.34 eV below the conduction-band bottom.", "Counting from the valence-band top, the study from r²SCAN+rVV10's energies, in HSE06's gap of 3.5 eV, has (+2/0) at 1.27 eV; (0/−1) at 2.19 eV; (−1/−2) at 2.48 eV. That puts (+2/0) 2.26 eV, (0/−1) 1.33 eV and (−1/−2) 1.04 eV below HSE06's conduction-band bottom.", "At a charge of +2, it has 3 S at 2.07 to 2.12 Å, where Ge had 4 S at 2.22 Å (of which 1 S is now 3.08 Å away), and one S atom has moved 1.5 Å off its site, and two S have formed a bond of 2.07 Å. At a charge of 0, it has 3 S at 2.04 to 2.13 Å, where Ge had 4 S at 2.22 Å (of which 1 S is now 2.99 Å away), and lies 0.7 Å off the site, and one S atom has moved 1.5 Å off its site. At a charge of −1, with one unpaired electron and 91% of the atoms' spin on two S, it has 2 S at 2.08 Å, where Ge had 4 S at 2.22 Å (of which 2 S are now 2.77 to 2.88 Å away), and lies 0.5 Å off the site, and 2 S atoms have moved 0.8 to 0.9 Å off their sites. At a charge of −2, it has 2 S at 2.06 to 2.12 Å, where Ge had 4 S at 2.22 Å (of which 2 S are now 2.76 to 3.43 Å away), and lies 1.1 Å off the site, and 2 S atoms have moved 0.9 to 1.1 Å off their sites.", "At a charge of +1, DD-RSH-CAM leaves a force of 1.0 eV/Å, net of any in the perfect cell, on an atom of a localised state that misses being stable by 0.15 eV, so that state might gain up to some tenths of an eV by relaxing.", "At a charge of −1 at least one starting structure didn't settle, or rearranged the whole cell, and is left out.", "The charge −1 is stable by only 0.10 eV, which is within this method's error, so it may not be stable at all.", "The remaining notes are on the crystal's structure and ground state.", "The crystal's relaxation began in space group Pc with 36 atoms in the primitive cell, and ended within 0.03 Å of the higher symmetry of space group Fdd2.", "The crystal lies 6 meV per atom above another structure of this formula, a measured one (COD 1528803) in space group I-42d."], "on_the_method": {"known_error": "This sort of defect wasn't checked systematically, but donors' levels deeper than 0.1 eV were 0.4 eV from measured ones on average, and anion vacancies' 0.2 eV."}}, "run_times": {"this_property": ["Our DFT code, r²SCAN DFPT permittivity and Born charges with their ground state (18 atoms, 32 k-points, further k-points of its own for the field's response): 21 s on 16 vCPUs (AMD EPYC).", "Our DFT code, RPA@r²SCAN dielectric matrix at one q-point with its ground state (18 atoms, 3 k-points, 1,902 empty bands, 150 eV screening cutoff): 2.6 min on 16 vCPUs (AMD EPYC).", "Our DFT code, DD-RSH-CAM single point (18 atoms, 20 k-points): 12 min on 16 vCPUs (AMD EPYC).", "Our DFT code, DD-RSH-CAM's screened stand-in single point with band energies (18 atoms, 20 k-points, bands at 6 k-points): 39 min on 16 vCPUs (AMD EPYC).", "Our DFT code, r²SCAN single point, 2 runs (18 atoms): 14 s (20 k-points) and 30 s (96 k-points) on 4 vCPUs (AMD EPYC).", "Our DFT code, r²SCAN single point with band energies, 2 runs (18 atoms, 20 k-points): 13 s (bands at 37 k-points) and 17 s (bands at 55 k-points) on 16 vCPUs (AMD EPYC).", "Our DFT code, r²SCAN single point with band energies (18 atoms, 20 k-points, bands at 20 k-points): 24 s on 4 vCPUs (AMD EPYC).", "Our DFT code, HSE06 single point with band energies (18 atoms, 20 k-points, bands at 6 k-points): 32 min on 16 vCPUs (AMD EPYC).", "Our DFT code, r²SCAN single point with band energies (18 atoms, 63 k-points, bands at 4 k-points): 20 s on 4 vCPUs (AMD EPYC).", "Our DFT code, r²SCAN DFPT Γ-point phonons, permittivity and Born charges with their ground state (18 atoms, 32 k-points, further k-points of its own for the field's response): 71 s on 16 vCPUs (AMD EPYC).", "pydefect, finite-size charge corrections, 24 runs: 2 to 3 s each on 4 vCPUs, summing to 50 s.", "Its runs, timed or not, include those on the perfect crystal, and the semilocal search for the defect's structures."]}}